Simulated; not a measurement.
{"formula": "La2Al3Sn", "space_group": "Pmm2", "property": "Mössbauer parameters", "of": {"nucleus": "119Sn"}, "method": {"name": "r²SCAN", "program": "dft", "known_error": "In our tests its isomer shifts missed 27 measured ones by 0.12 mm/s on average, and its splittings were typically a quarter off, and too large for tin(II)."}, "notes": ["The parameters are for atoms at rest. Velocities are for the γ ray of 23.87 keV. The splitting has the sign of eQVzz, for the excited level's tabulated quadrupole moment Q of −132 mb (Stone, IAEA, INDC(NDS)-0833, 2021).", "The isomer shift is against CaSnO₃ or SnO₂, from the density at the nucleus by a straight line that is fitted to the measured shifts of 27 sites. How well it ranks similar crystals hasn't been tested.", "Spin–orbit coupling is left out, which can move the gradients at and beside Sn. In our tests it moved some heavy elements' by next to nothing, and Bi's in Bi₂Se₃ by over half."], "structure": {"cell": {"a": 4.492, "b": 4.499, "c": 7.803}, "sites": [["La", "1a", 0, 0, 0], ["La", "1b", 0, 0.5, 0.4942], ["Al", "1c", 0.5, 0, 0.3263], ["Al", "1c", 0.5, 0, 0.6517], ["Al", "1d", 0.5, 0.5, 0.1744], ["Sn", "1d", 0.5, 0.5, 0.8332]], "relaxed_in": "r²SCAN", "starting_structure": "a calculated one from the Materials Project"}, "values": {"sites": {"Sn": {"isomer_shift_mm_per_s": 1.69, "quadrupole_splitting_mm_per_s": 0.44, "Vzz_1e21_V_per_m2": -5.32, "asymmetry": 0.01, "Vzz_axis": "along a"}}}, "ground_state": {"method": "r²SCAN", "program": "dft", "energy_above_hull_meV_per_atom": 0, "magnetic_order": "none"}, "notes_on_the_results": {"notes": ["By Löwdin's projections, Sn's valence shell holds 1.19 s and 2.97 p electrons, of which the p orbital along the axis of Vzz holds 1.10 electrons, and the two across it 0.94 each on average. These counts move charge from anions to cations, so they compare only between sites with like neighbours, and to about 0.03 electron. In our tests an imbalance of under 0.2 electron followed the gradient poorly. In a few test crystals an s electron was worth about +3.6 mm/s of shift, and a p electron −0.4."]}, "run_times": {"this_property": ["r²SCAN single point with electric field gradients (6 atoms, 2,548 k-points): 22 s on 16 vCPUs (AMD EPYC).", "r²SCAN single point with electric field gradients (6 atoms, 1,176 k-points): 27 s on 4 vCPUs (AMD EPYC).", "r²SCAN single point (6 atoms, 630 k-points): 24 s on 4 vCPUs (AMD EPYC).", "Together these used 9.3 vCPU-minutes."]}}